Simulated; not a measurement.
{"formula": "Zn2SeS", "space_group": "R3m", "property": "effective masses", "method": {"name": "r²SCAN without spin–orbit coupling or phonons, as the bare bands' conductivity masses, averaged over each edge's carriers at 300 K", "program": "The DFT code and BoltzTraP2 26.3.1", "known_error": "In our tests against HSE06 with spin–orbit coupling, r²SCAN's mean masses were 8% off for the electrons of 12 semiconductors and 13% off for the holes of nine, which were mostly too light."}, "notes": ["A carrier's mass is the harmonic mean over directions.", "The distance to the next band is the least at one k-point, among the states within 0.1 eV of the edge.", "Spin–orbit coupling splits a degenerate valence top, and can make the holes' density-of-states mass lighter.", "The remaining notes are on the crystal's structure and ground state.", "The gap in r²SCAN is typically 20 to 30% too narrow, by our tests."], "structure": {"cell": {"a": 3.908, "c": 19.163}, "sites": [["Zn", "3a", 0, 0, 0], ["Zn", "3a", 0, 0, 0.4926], ["Se", "3a", 0, 0, 0.6207], ["S", "3a", 0, 0, 0.1216]], "relaxed_in": "r²SCAN", "starting_structure": "a calculated one from the Materials Project"}, "values": {"electron_mass_mₑ": 0.17, "electron_masses_by_direction_mₑ": {"in the ab plane": 0.17, "along c": 0.18}, "electron_density_of_states_mass_mₑ": 0.17, "effective_density_of_conduction_states_at_300_K_per_cm3": 1.7e+18, "conduction_bottom_at": "Γ", "distance_to_the_next_conduction_band_eV": 1.23, "hole_mass_mₑ": 0.62, "hole_masses_by_direction_mₑ": {"in the ab plane": 0.46, "along c": 2.0}, "hole_density_of_states_mass_mₑ": 1.4, "effective_density_of_valence_states_at_300_K_per_cm3": 4.4e+19, "valence_top_at": "Γ", "distance_to_the_next_valence_band_eV": 0.0}, "ground_state": {"method": "r²SCAN", "program": "dft", "energy_above_hull_meV_per_atom": 13, "magnetic_order": "none"}, "notes_on_the_results": {"notes": ["Two bands meet at the valence top."]}, "run_times": {"this_property": ["r²SCAN single point with band energies, 6 runs (4 atoms, 108 k-points): from 4 s (bands at 29 k-points) to 9 s (bands at 320 k-points) on 4 vCPUs (AMD EPYC), summing to 42 s.", "BoltzTraP2, band interpolation and Boltzmann transport (4 atoms, 4 bands, 445 irreducible k-points): 52 s on 4 vCPUs (AMD EPYC).", "Together these used 6.3 vCPU-minutes."]}}